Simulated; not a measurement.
{"formula": "Na2Li2ZnTeO6", "space_group": "C2", "property": "Bader charges", "method": {"name": "r²SCAN, with Bader's analysis of the density", "program": "our DFT code", "known_error": "In our tests on over 100 crystals, our DFT code's and VASP's mean charges of an element differed by 0.01 e in the median, and by about 0.3 e at most, in perchlorates, where our DFT code's match a calculation with all the electrons."}, "notes": ["A Bader charge is not an oxidation state: in a salt it's usually smaller, and in an alloy it also counts how the atoms share the space.", "Our own script averages the atoms' charges, and gives any maximum of the density on a bond between two like atoms of a non-metal or metalloid to those atoms.", "The values leave out spin–orbit coupling.", "The remaining notes are on the crystal's structure and ground state.", "The gap in r²SCAN is typically 20 to 30% too narrow, by our tests."], "values": {"mean_charges_e": {"Na": 0.87, "Li": 0.9, "Zn": 1.34, "Te": 3.36, "O": -1.37}, "mean_basin_volumes_Å3": {"Na": 7.5, "Li": 3.2, "Zn": 9.1, "Te": 8.5, "O": 14.5}}, "structure": {"cell": {"a": 5.3, "b": 9.184, "c": 5.399, "beta": 106.73}, "sites": [["Na", "2a", 0, 0, 0], ["Na", "2a", 0, 0.3159, 0], ["Li", "2a", 0, 0.6414, 0], ["Li", "2b", 0, 0.1734, 0.5], ["Zn", "2b", 0, 0.8376, 0.5], ["Te", "2b", 0, 0.5056, 0.5], ["O", "4c", 0.2024, 0.6575, 0.7219], ["O", "4c", 0.2219, 0.3539, 0.701], ["O", "4c", 0.2345, 0.5065, 0.2832]], "relaxed_in": "r²SCAN", "starting_structure": "a calculated one from the Open Quantum Materials Database"}, "ground_state": {"method": "r²SCAN", "program": "our DFT code", "energy_above_hull_meV_per_atom": 0, "magnetic_order": "none"}, "run_times": {"this_property": ["Our DFT code, r²SCAN single point with Bader charges (12 atoms, 288 k-points): 19 s on 4 vCPUs (AMD EPYC)."]}}